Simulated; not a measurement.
{"formula": "La2(CN2)NCl", "space_group": "Cmmm", "property": "dielectric response", "method": {"name": "r²SCAN perturbation theory, at 0 K", "program": "dft", "known_error": "In our tests against measurements, in r²SCAN, electronic permittivities of main-group and closed-shell compounds were typically 4% too high (65 crystals), and static ones under 20 were 4% off (85, mostly measured at room temperature)."}, "notes": ["The indices and the reflectance, at normal incidence, hold well below the gap and above the vibrations, and the polarisability is by Clausius and Mossotti's relation. A single permittivity is a mean over directions, and the single index and the reflectance follow from the mean electronic permittivity. The principal indices are listed lowest first, and the birefringence is their spread.", "Tensors have x along a and y in the plane of a and b, and a Born tensor is that of the atom at its site's listed position, with a row for each direction of the field. An element's sites are numbered in the structure's order.", "The listed frequencies are harmonic, at Γ and transverse, with each degenerate set given once. Stability away from Γ wasn't calculated.", "The remaining notes are on the crystal's structure and ground state.", "The gap in r²SCAN is typically 20 to 30% too narrow, by our tests."], "values": {"static_permittivity": 16.3, "electronic_permittivity": 4.73, "ionic_permittivity": 11.6, "refractive_index": 2.17, "principal_refractive_indices": [2.133, 2.16, 2.23], "birefringence": 0.096, "reflectance_below_the_gap": 0.137, "electronic_polarisability_Å3_per_formula_unit": 16.9, "static_permittivity_tensor": [[12.7, 0, 0], [0, 13.0, 0], [0, 0, 23.3]], "electronic_permittivity_tensor": [[4.67, 0, 0], [0, 4.97, 0], [0, 0, 4.55]], "born_charges_e": [{"site": "La1", "mean": 4.01, "tensor": [[3.13, 0, 0], [0, 3.48, 0], [0, 0, 5.42]]}, {"site": "La2", "mean": 3.97, "tensor": [[4.49, 0, 0], [0, 4.32, 0], [0, 0, 3.11]]}, {"site": "C", "mean": 2.07, "tensor": [[2.25, -3.07, 0], [-3.13, 4.13, 0], [0, 0, -0.17]]}, {"site": "N1", "mean": -3.73, "tensor": [[-3.5, 0, 0], [0, -3.34, 0], [0, 0, -4.36]]}, {"site": "N2", "mean": -2.45, "tensor": [[-2.5, 1.71, 0], [1.61, -3.55, 0], [0, 0, -1.29]]}, {"site": "Cl", "mean": -1.43, "tensor": [[-1.38, 0, 0], [0, -1.49, 0], [0, 0, -1.41]]}], "infrared_active_frequencies_cm-1": [80, 104, 121, 124, 150, 169, 201, 238, 240, 244, 246, 349, 451, 476, 642, 652, 656, 2060, 2091], "permittivity_that_each_adds": [3.57, 0.44, 0.46, 1.23, 0.39, 0.05, 0.55, 0.67, 0.11, 0.89, 0.54, 1.32, 0.65, 0.48, 0.02, 0.02, 0.01, 0.07, 0.12], "other_optical_frequencies_cm-1": [66, 66, 70, 95, 118, 130, 170, 195, 201, 237, 244, 251, 277, 293, 336, 397, 552, 642, 1321, 1323], "highest_polar_longitudinal_frequency_cm-1": 2164}, "structure": {"cell": {"a": 9.632, "b": 13.447, "c": 3.945}, "sites": [["La", "4g", 0.2116, 0, 0], ["La", "4j", 0, 0.3619, 0.5], ["C", "4e", 0.25, 0.25, 0], ["N", "4h", 0.3441, 0, 0.5], ["N", "8p", 0.1729, 0.3225, 0], ["Cl", "4j", 0, 0.1227, 0.5]], "relaxed_in": "r²SCAN", "starting_structure": "a measured one from the Crystallography Open Database"}, "ground_state": {"method": "r²SCAN", "program": "dft", "energy_above_hull_meV_per_atom": 0, "magnetic_order": "none"}, "notes_on_the_results": {"notes": ["Of the 11.6 that the ions add to the mean permittivity, 3.57 comes from the vibration at 80 cm⁻¹ (kinetic energy 82% Cl and 18% La), 1.32 from that at 349 cm⁻¹ (97% N) and 1.23 from that at 124 cm⁻¹ (87% Cl and 12% La). The polar vibrations' mean frequency, weighted by what each adds and taken over inverse squares, is 120 cm⁻¹.", "The lowest optical vibration's kinetic energy is 89% La, and the highest one's 71% C and 29% N.", "The structure's symmetry forbids piezoelectricity."]}, "run_times": {"this_property": ["r²SCAN DFPT Γ-point phonons, permittivity and Born charges with their ground state (14 atoms, 72 k-points, further k-points of its own for the field's response): 42 s on 16 vCPUs (AMD EPYC)."]}}